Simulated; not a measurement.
{"title": "A matched pair for the selective deposition of TiO₂: TiCl₄, with SiMe₂(NMe₂)₂ as the inhibitor, on TiN(100) and on TiO₂", "precursor": "TiCl₄ [titanium tetrachloride]", "inhibitor": "SiMe₂(NMe₂)₂ [bis(dimethylamino)dimethylsilane]", "co-reactant": "H₂O [water]", "series": ["Selective deposition: TiCl₄ [titanium tetrachloride], after each inhibitor, on two surfaces. The first is bare TiN(100), and the second is amorphous TiO₂ with 4.1 OH per nm²"], "method": "Plane-wave PAW DFT, on periodic slabs. Learned potentials quenched any glass and proposed the poses and paths, and r²SCAN+rVV10 refined the lowest, so it gives the structures, bond lengths and charges. The other functionals' energies are single points on those structures, with hybrids only where the slab has a gap. A lower pose or path may exist, and only a few sorts of first reaction were searched. On a layer those were up to three sorts at what is left of the surface, and one attack on the inhibitor.", "known_errors": "Such calculations failed our test of whether they predict a measured selectivity. A kinetic rule, which we fixed beforehand, turned their energies into a call of growth on one surface, on the other, or with no selectivity. It was right for 22 of 50 published cases (44%), where always saying “no selectivity” is right for 25. Of the 25 selective cases it got 6 and had 3 backwards, and it called 9 of the other 25 selective. Where all the functionals agreed it was right for 19 of 38. On 24 further cases it got 11, as does that same guess. This tests the slabs, the energies and that rule together, and says nothing of any one energy's accuracy. The simpler comparisons of rates that are given here weren't tested themselves, and neither they nor the methods' agreement should be read as a forecast of whether or where a film grows. Each surface is one small, ideal patch, which is taken to stay as it is. A rate is that of the most reactive site that was found, however scarce, so a face with few such sites can seem as reactive as one with many. Steps, grain boundaries, dirt, later reactions, the precursor's decomposition in the gas and the growth of nuclei are left out, so a ratio of first steps' rates isn't a film's selectivity. This method's transition states missed our check against measurements: r²SCAN+rVV10 put 18 of 19, mostly of small molecules on silicon and metals, lower against the gas than experiments do, and was off by 0.38 eV on average (76% of their mean size, or 3.7 decades in a rate at 250 °C), and rev-vdW-DF2 by 0.30 eV (59%). A second check judged r²SCAN+rVV10's mean errors by pass marks that we fixed beforehand. Its measurements are mostly of small molecules, and its desorptions mostly of weakly bound ones, near 200 K. The 55 free-energy barriers to desorption from metals were 22% off, mostly too high, which passes, but is no better than guessing one value for all (rev-vdW-DF2 was 30% off, mostly too low, and misses). Without Au and Ag r²SCAN+rVV10's error is 32%, which would miss. The 31 on bare oxides and graphite were 18% off, which passes (rev-vdW-DF2 was 29% off, and misses). The 20 prefactors of desorption were 1.5 decades off, mostly too high, which only just passes, but is no better than guessing one value for all. The 16 free-energy barriers to a first reaction on metals were 26% off, mostly too low, which misses (rev-vdW-DF2 was 26% off, mostly too low, and misses). The 14 free-energy barriers to a layer's decomposition on metals were 51% off, mostly too high, which misses, and is no better than guessing one value for all (rev-vdW-DF2 was 50% off, and misses). The worst was four times too high, in a perfect layer that left its fragments no free site, and 3 more layers gave no value. The 10 chances that a precursor reacts at a collision were 4.2 decades off, too high in 8, which misses, and is no better than guessing one value for all (rev-vdW-DF2 was 4.0 decades off, too high in 8, and misses). About half of those references are our estimates from the dose that saturates a face, whereas the calculation is for its best site. The 12 chances that H₂ or CH₄ reacts at a collision with a metal were 1.6 decades off, too high in 12, which passes (rev-vdW-DF2 was 1.0 decades off, too high in 10, and passes). The 43 full layers' densities were 27% off, which misses. On metals the outcome was right for 42 of 43 molecules that react on heating, and 18 of 27 that leave whole, which misses. Another 5 of its slowest cases hadn't ended. No rate was checked for a precursor of Mo, Ru or Hf, on a native oxide, or for any precursor on a layer. ", "definitions": "Energies are electronic ones, in eV, with no zero-point term. A binding energy, a top and a reaction energy count from the surface and the molecule apart, and are negative where they lie lower. A reaction's top is its highest saddle, or what stands in for one, and its products may lie higher still. Its barrier is that top above the whole molecule's bound state, as it's given. No barrier was searched between that state and the gas or a path's start, so the desorption barrier is taken as the binding's size. A reaction's values are those of the site where its path was followed, and its product may lie lower at another. A table of the fastest reaction's rates takes each method's own fastest at each temperature. But on a layer each reaction's way in from the gas was followed too, and gives the top where it's the harder step. A layer's loss counts from the intact layer, with any co-reactant apart. It's that of one of the better-held molecules, so a weaker one may go sooner, and the last ones later. A method that has no value for it is given r²SCAN+rVV10's in the fates. Those and the uptakes are a freshly dosed layer's, before any co-reactant. A star marks what is bound to the surface, and ·H a molecule or ligand that has taken up a hydrogen.", "rates": {"about": "Rates are by transition-state theory, from each named method's energies on r²SCAN+rVV10's structures, with a value for each temperature. The spread is the range of the methods' logarithms. rev-vdW-DF2 and optB88-vdW are close kin, so their agreement shows little. Gases are ideal, with their translation, rigid rotation, symmetry number and spin. Calculated vibrations are r²SCAN+rVV10's harmonic ones, of the whole molecule and of the surface's light atoms that it engages. A small imaginary one counts as real, and any under 50 cm⁻¹ is raised to that. Vibrations from the clean face are r²SCAN+rVV10's harmonic ones for the same sort of state without the inhibitor, so they leave out any entropy that crowding takes. Estimated vibrations come from a rule of ours, which turns a gas's rigid motions into soft vibrations and is fitted to calculated ones, so their prefactors are only typical ones. On 919 calculated states, most of them outside that fit, it misses the free energy's thermal part by 12% on average (about 13-fold in a rate at 280 °C), and by far more with bulky ligands, so it's shifted to match a like calculated state where there is one. Every site is taken to cover 0.2 nm², to match the calculated one, to ignore its neighbours and to trap each molecule that strikes it while it's empty. Desorption follows from that by detailed balance. “At once” marks a constant over kT/h, about 10¹³ s⁻¹, where this theory fails and no spread is given. A reaction's rate is how fast an unreacted site is converted for good, if that were its only reaction. A product can fall back until its by-product leaves, or until a further step uses it up, which is assumed to take a second. Only the time that a site spends unreacted is counted, so a rate can exceed that step's. A layer's group that leaves as a molecule counts as lost only once it's in the gas. An H atom that splits off an arriving molecule on a metal is assumed not to return. The rate includes the wait for a molecule, so it can't exceed the collisions, and methods that all reach that limit may still differ on the barrier. Tunnelling, other conformers and a weakly bound molecule's free gliding are left out, so the spread isn't the whole error. These are single steps on an ideal face, and not rates of growth.", "celsius": [150, 250, 350], "pressures_Pa": {"precursor": 10, "inhibitor": 100, "co-reactant": 100}}, "surfaces": {"TiN(100)": {"is": "bare TiN(100)", "work_function_eV": {"r²SCAN+rVV10": 2.79}}, "TiO₂": {"is": "amorphous TiO₂ with 4.1 OH per nm²", "note": "This is one patch of 1.5 nm² of one glass, whose sites differ from each other and from other patches'. It has a hollow about 5 Å deep. In r²SCAN+rVV10 its three water molecules gain 1.35, 1.05 and 0.44 eV in turn, so the last is too weakly bound to stay even in moist air, and the second would probably desorb in a hot, dry reactor.", "slab's_band_edges_from_the_vacuum_eV": {"r²SCAN+rVV10": {"highest_filled": -7.82, "lowest_empty": -4.6}, "HSE06-D3(BJ)": {"highest_filled": -8.55, "lowest_empty": -4.15}}}}, "precursor_on_the_clean_surfaces": {"TiN(100)": {"whole_molecule": {"held_by": "1 bond between its Ti and the face's N and 4 bonds between its Cl and the face's Ti", "shortest_distances_Å": {"its Ti to the face's N": 1.95, "its Cl to the face's Ti": 2.5}, "its_most_stretched_bond": "Ti–Cl, by 10%", "bader_charge_of_the_bound_molecule_e": -0.97, "binding_energy_eV": {"r²SCAN+rVV10": -4.39, "rev-vdW-DF2": -3.84, "optB88-vdW": -4.01, "spread": "0.55 eV (13%)"}, "vibrations": "calculated", "desorption": {"log10_prefactor_per_second_at_250_C": 18.5, "log10_rate_constant_per_second": {"r²SCAN+rVV10": [-32.5, -22.7, -16.1], "rev-vdW-DF2": [-25.9, -17.4, -11.7], "optB88-vdW": [-27.9, -19.0, -13.0], "spread": [6.6, 5.3, 4.4]}}}, "fastest_reaction_by_r²SCAN+rVV10_at_250_C": {"equation": "TiCl₄ → TiCl₃* + Cl*", "doubts": ["Some of these results are doubtful; see the notes after them."], "sort": "scission of its Ti–Cl bond", "lengths_at_its_top_Å": {"Ti–Cl, parting": 3.87}, "bader_charge_of_the_gas's_atoms_at_its_end_e": -1.14, "reaction_energy_eV": {"r²SCAN+rVV10": -3.37, "rev-vdW-DF2": -2.76, "optB88-vdW": -2.97, "spread": "0.61 eV (18%)"}, "vibrations": "calculated", "log10_prefactor_per_second_at_250_C": 13.4, "notes_on_the_results": {"doubts": ["By r²SCAN+rVV10 at 250 °C its product mostly falls back, so its rate rests on the assumed further step, and would be higher if that is quicker."]}}}, "TiO₂": {"cell": "1.46 nm², 117 atoms before the gas, 1×1 k-points and 540 eV", "doubts": ["Some of these results are doubtful; see the notes after them."], "whole_molecule": {"held_by": "2 bonds between its Ti and the face's O and 1 bond between its Cl and the face's Ti", "shortest_distances_Å": {"its Ti to the face's O": 2.02, "its Cl to the face's Ti": 2.48}, "its_most_stretched_bond": "Ti–Cl, by 22%", "bader_charge_of_the_bound_molecule_e": -0.09, "binding_energy_eV": {"r²SCAN+rVV10": -1.56, "rev-vdW-DF2": -1.23, "optB88-vdW": -1.43, "HSE06-D3(BJ)": -1.8, "ωB97M-V": -1.59, "spread": "0.57 eV (37%)"}, "vibrations": "calculated", "desorption": {"log10_prefactor_per_second_at_250_C": 17.6, "log10_rate_constant_per_second": {"r²SCAN+rVV10": [0.4, 3.7, 6.0], "rev-vdW-DF2": [4.4, 7.0, 8.7], "optB88-vdW": [2.0, 5.0, 7.0], "HSE06-D3(BJ)": [-2.4, 1.4, 4.0], "ωB97M-V": [0.1, 3.5, 5.7], "spread": [6.8, 5.6, 4.7]}}}, "fastest_reaction_by_r²SCAN+rVV10_at_250_C": {"equation": "O–H* + TiCl₄ → O–TiCl₃* + HCl", "doubts": ["Some of these results are doubtful; see the notes after them."], "sort": "exchange of its Cl with the face's O–H", "lengths_at_its_top_Å": {"O–H, parting": 1.33, "H–Cl, forming": 1.46, "Ti–O, forming": 1.98}, "reaction_energy_with_the_by_product_in_the_gas_eV": {"r²SCAN+rVV10": -0.79, "rev-vdW-DF2": -0.64, "optB88-vdW": -0.76, "HSE06-D3(BJ)": -1.06, "ωB97M-V": -0.86, "spread": "0.42 eV (53%)"}, "desorption_barrier_of_the_by_product_eV": {"r²SCAN+rVV10": 0.48, "rev-vdW-DF2": 0.38, "optB88-vdW": 0.49, "HSE06-D3(BJ)": 0.46, "ωB97M-V": 0.47, "spread": "0.11 eV (23%)"}, "vibrations": "calculated", "log10_prefactor_per_second_at_250_C": 13.1, "notes_on_the_results": {"doubts": ["One of its bonds parts where no saddle was located, so its saddle is that of another stage."]}}, "other_reactions": [{"equation": "TiCl₄ → TiCl₃* + Cl*", "r²SCAN+rVV10": {"reaction_energy_eV": -1.22}, "notes_on_the_results": {"doubts": ["At 250 °C its product mostly falls back."]}}], "notes_on_the_results": {"doubts": ["The bound molecule has a bond far longer than in the gas (Ti–Cl, by 22%), so it's only loosely called whole."]}}}, "inhibitor_on_the_clean_surfaces": {"TiN(100)": {"whole_molecule": {"held_by": "2 bonds between its N and the face's Ti", "shortest_distances_Å": {"its N to the face's Ti": 2.5}, "its_most_stretched_bond": "Si–N, by 4%", "bader_charge_of_the_bound_molecule_e": -0.07, "binding_energy_eV": {"r²SCAN+rVV10": -1.43, "rev-vdW-DF2": -1.17, "optB88-vdW": -1.4, "spread": "0.26 eV (18%)"}, "vibrations": "calculated", "desorption": {"log10_prefactor_per_second_at_250_C": 20.5, "log10_rate_constant_per_second": {"r²SCAN+rVV10": [4.8, 7.8, 9.8], "rev-vdW-DF2": [7.9, 10.3, 11.9], "optB88-vdW": [5.2, 8.2, 10.1], "spread": [3.1, 2.5, 2.1]}}}, "fastest_reaction_by_r²SCAN+rVV10_at_250_C": {"equation": "SiMe₂(NMe₂)₂ → SiMe₂(NMe₂)* + NMe₂*", "doubts": ["Some of these results are doubtful; see the notes after them."], "sort": "scission of its Si–NMe₂ bond", "lengths_at_its_top_Å": {"Si–N, parting": 2.28}, "bader_charge_of_the_gas's_atoms_at_its_end_e": 0.17, "reaction_energy_eV": {"r²SCAN+rVV10": -1.52, "rev-vdW-DF2": -1.19, "optB88-vdW": -1.42, "spread": "0.33 eV (22%)"}, "vibrations": "calculated", "log10_prefactor_per_second_at_250_C": 11.1, "notes_on_the_results": {"doubts": ["Its reaction energy is that of a lower form of the product, to which no way was calculated."]}}, "other_reactions": [{"equation": "SiMe₂(NMe₂)₂ → C₆H₁₇N₂Si* + H*, by C–H scission, with the H going to the face's N", "r²SCAN+rVV10": {"reaction_energy_eV": -0.26}, "notes_on_the_results": {"doubts": ["At 250 °C its product mostly falls back."]}}, {"equation": "SiMe₂(NMe₂)₂ → C₆H₁₇N₂Si* + H*, by C–H scission, on the face's metal atoms", "r²SCAN+rVV10": {"reaction_energy_eV": -1.25}}]}, "TiO₂": {"cell": "1.46 nm², 117 atoms before the gas, 1×1 k-points and 540 eV", "whole_molecule": {"held_by": "2 bonds between its N and the face's Ti", "shortest_distances_Å": {"its N to the face's Ti": 2.36}, "its_most_stretched_bond": "Si–N, by 4%", "bader_charge_of_the_bound_molecule_e": 0.26, "binding_energy_eV": {"r²SCAN+rVV10": -1.38, "rev-vdW-DF2": -1.15, "optB88-vdW": -1.41, "HSE06-D3(BJ)": -1.32, "ωB97M-V": -1.38, "spread": "0.26 eV (19%)"}, "vibrations": "calculated", "desorption": {"log10_prefactor_per_second_at_250_C": 20.7, "log10_rate_constant_per_second": {"r²SCAN+rVV10": [6.1, 8.9, 10.8], "rev-vdW-DF2": [8.9, 11.1, 12.7], "optB88-vdW": [5.7, 8.6, 10.5], "HSE06-D3(BJ)": [6.9, 9.5, 11.3], "ωB97M-V": [6.2, 9.0, 10.8], "spread": [3.2, 2.5, 2.2]}}}, "fastest_reaction_by_r²SCAN+rVV10_at_250_C": {"equation": "O–H* + SiMe₂(NMe₂)₂ → O–SiMe₂(NMe₂)* + HNMe₂", "doubts": ["Some of these results are doubtful; see the notes after them."], "sort": "exchange of its NMe₂ with the face's O–H", "lengths_at_its_top_Å": {"O–H, parting": 2.19, "H–N, forming": 1.02, "Si–O, forming": 3.04}, "reaction_energy_with_the_by_product_in_the_gas_eV": {"r²SCAN+rVV10": -1.45, "rev-vdW-DF2": -1.26, "optB88-vdW": -1.45, "HSE06-D3(BJ)": -1.53, "spread": "0.27 eV (19%)"}, "desorption_barrier_of_the_by_product_eV": {"r²SCAN+rVV10": 0.62, "rev-vdW-DF2": 0.56, "optB88-vdW": 0.76, "HSE06-D3(BJ)": 0.72, "spread": "0.20 eV (32%)"}, "vibrations": "calculated", "log10_prefactor_per_second_at_250_C": 11.4, "notes_on_the_results": {"doubts": ["Its saddle is very loose, or another motion's."]}}, "other_reactions": [{"equation": "SiMe₂(NMe₂)₂ → SiMe₂(NMe₂)* + NMe₂*", "doubts": ["Some of these results are doubtful; see the notes after them."], "r²SCAN+rVV10": {"reaction_energy_eV": -1.43}, "notes_on_the_results": {"doubts": ["At 250 °C its product mostly falls back.", "A path with a saddle 0.16 eV lower was passed over, for its poorer product or its other stages.", "Its reaction energy is that of a lower form of the product, to which no way was calculated."]}}]}}, "inhibitor_layers": {"TiN(100)": {"form": "a layer of SiC₄H₁₂N and C₂H₆N from SiMe₂(NMe₂)₂, held by Si–N and N–Ti bonds (SiMe₂(NMe₂)₂ → SiC₄H₁₂N* + C₂H₆N*)", "molecules_in_the_cell": 2, "molecules_per_nm2": 1.1, "height_Å": 4.0, "bonds_to_the_face_of_its_largest_fragment": {"Si–N": {"for_each_molecule": 1.0, "mean_Å": 1.73}, "N–Ti": {"for_each_molecule": 1.0, "mean_Å": 2.36}}, "share_of_the_face_hidden_from_above": 0.72, "widest_opening_from_above_Å": 2.9, "widest_opening_with_one_missing_Å": 9.0, "energy_of_adding_the_first_eV": {"r²SCAN+rVV10": -1.53, "rev-vdW-DF2": -1.19, "optB88-vdW": -1.41, "spread": "0.34 eV (22%)"}, "loss_by_heat": {"equation": "C₄H₁₂NSi* → CH₃* + C₃H₉NSi*", "doubts": ["Only the scission of one of each molecule's Si–C bonds was searched. Its other bonds may part far sooner.", "Some of these results are doubtful; see the notes after them."], "reaction_energy_eV": {"r²SCAN+rVV10": 1.44, "rev-vdW-DF2": 1.49, "optB88-vdW": 1.44, "spread": "0.05 eV (3%)"}, "vibrations": "calculated and estimated", "log10_rate_of_crossing_its_top_per_molecule_per_second": {"r²SCAN+rVV10": [-7.1, -3.3, -0.7], "rev-vdW-DF2": [-7.4, -3.5, -0.9], "optB88-vdW": [-7.6, -3.6, -1.0], "spread": [0.5, 0.3, 0.3]}, "notes_on_the_results": {"doubts": ["By r²SCAN+rVV10 at 250 °C its product mostly falls back, so its rate of crossing is an upper limit on its decomposing by this path.", "In C₄H₁₂NSi* → CH₃* + C₃H₉NSi* nothing was followed to the gas. Its products lie where the path ended, which may be far above their lowest places. So the molecule may decompose nearly as fast as it crosses that top."]}}, "loss_by_H₂O": {"equation": "C₄H₁₂NSi* + H₂O → C₄H₁₃NOSi + H*", "doubts": ["An estimate of a top's vibrations is raised by 0.13 eV at 500 K, which is the median excess of the calculated ones in like losses.", "Some of these results are doubtful; see the notes after them."], "reaction_energy_with_the_by_product_in_the_gas_eV": {"r²SCAN+rVV10": 1.08, "rev-vdW-DF2": 0.92, "optB88-vdW": 1.06, "spread": "0.16 eV (15%)"}, "vibrations": "calculated and estimated", "notes_on_the_results": {"doubts": ["A constrained structure stands in for its transition state, so its rate is rough.", "This is of H₂O's binding. No bound state of the whole molecule was found."]}}}, "TiO₂": {"form": "a layer of SiC₄H₁₂N from SiMe₂(NMe₂)₂, held by Si–O and N–Ti bonds, in place of some of the face's H (SiMe₂(NMe₂)₂ + H* → SiC₄H₁₂N* + C₂H₇N)", "molecules_in_the_cell": 3, "molecules_per_nm2": 2.0, "height_Å": 3.3, "bonds_to_the_face": {"Si–O": {"for_each_molecule": 1.0, "mean_Å": 1.66}, "N–Ti": {"for_each_molecule": 0.3, "mean_Å": 2.46}}, "share_of_the_face_hidden_from_above": 0.75, "widest_opening_from_above_Å": 4.2, "widest_opening_with_one_missing_Å": 7.4, "face's_protons_left_in_the_cell": {"O–H": 3}, "energy_of_adding_the_first_eV": {"r²SCAN+rVV10": -1.43, "rev-vdW-DF2": -1.34, "optB88-vdW": -1.54, "HSE06-D3(BJ)": -1.59, "ωB97M-V": -1.41, "spread": "0.25 eV (17%)"}, "loss_by_heat": {"equation": "C₄H₁₂NOSi* + H* → C₄H₁₃NOSi", "doubts": ["Some of these results are doubtful; see the notes after them."], "reaction_energy_with_the_by_product_in_the_gas_eV": {"r²SCAN+rVV10": 1.57, "rev-vdW-DF2": 1.26, "optB88-vdW": 1.6, "HSE06-D3(BJ)": 1.62, "spread": "0.36 eV (23%)"}, "vibrations": "calculated", "log10_rate_per_molecule_per_second": {"r²SCAN+rVV10": [2.2, 4.5, 5.7], "rev-vdW-DF2": [3.2, 4.9, 6.0], "optB88-vdW": [1.8, 4.5, 5.7], "HSE06-D3(BJ)": [1.6, 4.5, 5.8], "spread": [1.6, 0.4, 0.3]}, "notes_on_the_results": {"doubts": ["A stretch of its way has no located saddle, and a higher one may lie there.", "The layer is crowded, in that its weakest molecule gains 0.3 eV less than a lone one in r²SCAN+rVV10. Any one molecule's loss can relieve that, so a fast loss may only thin the layer."]}}, "loss_by_H₂O": {"equation": "C₄H₁₂NOSi* + H₂O → C₄H₁₃NOSi + OH*", "doubts": ["Some of these results are doubtful; see the notes after them."], "reaction_energy_with_the_by_product_in_the_gas_eV": {"r²SCAN+rVV10": 1.06, "rev-vdW-DF2": 0.96, "optB88-vdW": 1.24, "HSE06-D3(BJ)": 1.24, "spread": "0.28 eV (26%)"}, "vibrations": "calculated", "notes_on_the_results": {"doubts": ["A stretch of its way has no located saddle, and a higher one may lie there.", "The layer is crowded, in that its weakest molecule gains 0.3 eV less than a lone one in r²SCAN+rVV10. Any one molecule's loss can relieve that, so a fast loss may only thin the layer."]}}}}, "precursor_on_a_full_layer": {"TiN(100)": {"note": "These take the layer as given, though r²SCAN+rVV10 doesn't show it to stay at 350 °C.", "cell": "1.78 nm², with 214 atoms in the slab and its layer, 2×2 k-points and a cutoff of 510 eV", "not_searched": ["No further reaction was searched, since in the learned potential the precursor reacts freely with the face itself."], "whole_molecule": {"held_by": "bonding of its Ti to an inhibitor's N, bonding of its Ti to the face's N and bonding of its Cl to the face's Ti", "shortest_distances_Å": {"its Cl to the face's Ti": 2.44, "its Ti to the face's N": 2.1, "its Ti to an inhibitor's N": 2.09}, "height_of_its_Ti_above_the_undisturbed_layer's_highest_heavy_atom_Å": -0.7, "bader_charge_of_the_bound_molecule_e": -0.83, "binding_energy_eV": {"r²SCAN+rVV10": -3.06, "rev-vdW-DF2": -2.52, "optB88-vdW": -2.69, "spread": "0.54 eV (18%)"}, "vibrations": "estimated", "desorption": {"log10_prefactor_per_second_at_250_C": 18.2, "log10_rate_constant_per_second": {"r²SCAN+rVV10": [-17.5, -10.7, -6.1], "rev-vdW-DF2": [-11.1, -5.5, -1.7], "optB88-vdW": [-13.2, -7.2, -3.1], "spread": [6.4, 5.2, 4.4]}}}, "fastest_reaction_by_r²SCAN+rVV10_at_250_C": {"equation": "TiCl₄ → TiCl₃* + Cl*", "doubts": ["Some of these results are doubtful; see the notes after them."], "sort": "scission of its Ti–Cl bond", "lengths_at_its_top_Å": {"Ti–Cl, parting": 3.17}, "reaction_energy_eV": {"r²SCAN+rVV10": -3.24, "rev-vdW-DF2": -2.65, "optB88-vdW": -2.83, "spread": "0.59 eV (18%)"}, "vibrations": "from the clean face and estimated", "log10_prefactor_per_second_at_250_C": 13.1, "notes_on_the_results": {"doubts": ["By r²SCAN+rVV10 at 250 °C its product mostly falls back, so its rate rests on the assumed further step, and would be higher if that is quicker."]}}}, "TiO₂": {"note": "These take the layer as given, though r²SCAN+rVV10 doesn't show it to stay at 150 or 250 or 350 °C.", "cell": "1.46 nm², with 168 atoms in the slab and its layer, 1×1 k-points and a cutoff of 540 eV", "not_searched": ["The clean face's reaction TiCl₄ → TiCl₃* + Cl* wasn't searched here."], "whole_molecule": {"held_by": "no bond or hydrogen bond, going by distances", "shortest_distances_Å": {"its Cl to the face's Ti": 3.61}, "height_of_its_Ti_above_the_undisturbed_layer's_highest_heavy_atom_Å": -0.3, "bader_charge_of_the_bound_molecule_e": 0.0, "binding_energy_eV": {"r²SCAN+rVV10": -0.58, "rev-vdW-DF2": -0.49, "optB88-vdW": -0.74, "HSE06-D3(BJ)": -0.76, "spread": "0.27 eV (47%)"}, "vibrations": "estimated", "desorption": {"log10_prefactor_per_second_at_250_C": 16.2, "log10_rate_constant_per_second": {"r²SCAN+rVV10": [10.6, 11.7, 12.4], "rev-vdW-DF2": [11.6, 12.5, 13.1], "optB88-vdW": [8.6, 10.1, 11.1], "HSE06-D3(BJ)": [8.4, 9.9, 10.9], "spread": [3.2, 2.6, 2.2]}}}, "other_reactions": [{"equation": "O–[C₄H₁₂NSi]* + TiCl₄ → O–TiCl₃* + [C₄H₁₂NSi]Cl*, where the inhibitor's group is in square brackets", "r²SCAN+rVV10": {"reaction_energy_eV": -0.43}, "notes_on_the_results": {"doubts": ["At 250 °C its product mostly falls back."]}}]}}, "precursor_on_a_layer_with_one_molecule_missing": {"TiN(100)": {"note": "These take the layer as given, though r²SCAN+rVV10 doesn't show it to stay at 350 °C.", "cell": "1.78 nm², with 187 atoms in the slab and its layer, 2×2 k-points and a cutoff of 510 eV", "not_searched": ["No further reaction was searched, since in the learned potential the precursor reacts freely with the face itself."], "whole_molecule": {"held_by": "bonding of its Ti to the face's N and bonding of its Cl to the face's Ti", "shortest_distances_Å": {"its Cl to the face's Ti": 2.51, "its Ti to the face's N": 1.95}, "height_of_its_Ti_above_the_undisturbed_layer's_highest_heavy_atom_Å": -0.9, "bader_charge_of_the_bound_molecule_e": -1.04, "binding_energy_eV": {"r²SCAN+rVV10": -4.51, "rev-vdW-DF2": -3.97, "optB88-vdW": -4.17, "spread": "0.54 eV (12%)"}, "vibrations": "estimated", "desorption": {"log10_prefactor_per_second_at_250_C": 18.2, "log10_rate_constant_per_second": {"r²SCAN+rVV10": [-34.8, -24.7, -17.8], "rev-vdW-DF2": [-28.4, -19.5, -13.4], "optB88-vdW": [-30.8, -21.4, -15.1], "spread": [6.4, 5.2, 4.4]}}}, "fastest_reaction_by_r²SCAN+rVV10_at_250_C": {"equation": "TiCl₄ → TiCl₃* + Cl*", "doubts": ["Some of these results are doubtful; see the notes after them."], "sort": "scission of its Ti–Cl bond", "lengths_at_its_top_Å": {"Ti–Cl, parting": 3.8}, "reaction_energy_eV": {"r²SCAN+rVV10": -3.6, "rev-vdW-DF2": -2.96, "optB88-vdW": -3.21, "spread": "0.64 eV (18%)"}, "vibrations": "from the clean face and estimated", "log10_prefactor_per_second_at_250_C": 13.1, "notes_on_the_results": {"doubts": ["By r²SCAN+rVV10 at 250 °C its product mostly falls back, so its rate rests on the assumed further step, and would be higher if that is quicker."]}}}, "TiO₂": {"note": "These take the layer as given, though r²SCAN+rVV10 doesn't show it to stay at 150 or 250 or 350 °C.", "cell": "1.46 nm², with 151 atoms in the slab and its layer, 1×1 k-points and a cutoff of 540 eV", "not_searched": ["The clean face's reaction TiCl₄ → TiCl₃* + Cl* wasn't searched here."], "whole_molecule": {"held_by": "bonding of its Ti to the face's O, bonding of its Cl to the face's Ti and hydrogen bonding of its Cl to the face's H", "shortest_distances_Å": {"its Cl to the face's H": 2.34, "its Cl to the face's Ti": 2.48, "its Ti to the face's O": 1.86}, "height_of_its_Ti_above_the_undisturbed_layer's_highest_heavy_atom_Å": -0.9, "bader_charge_of_the_bound_molecule_e": -0.12, "binding_energy_eV": {"r²SCAN+rVV10": -1.05, "rev-vdW-DF2": -0.84, "optB88-vdW": -1.08, "HSE06-D3(BJ)": -1.25, "spread": "0.41 eV (39%)"}, "vibrations": "estimated", "desorption": {"log10_prefactor_per_second_at_250_C": 17.1, "log10_rate_constant_per_second": {"r²SCAN+rVV10": [4.7, 7.0, 8.6], "rev-vdW-DF2": [7.2, 9.1, 10.4], "optB88-vdW": [4.3, 6.8, 8.4], "HSE06-D3(BJ)": [2.3, 5.2, 7.1], "spread": [4.9, 3.9, 3.3]}}}, "fastest_reaction_by_r²SCAN+rVV10_at_250_C": {"equation": "O–H* + TiCl₄ → O–TiCl₃* + HCl", "doubts": ["Some of these results are doubtful; see the notes after them."], "sort": "exchange of its Cl with the face's O–H", "lengths_at_its_top_Å": {"O–H, parting": 1.0, "H–Cl, forming": 1.98, "Ti–O, forming": 2.91}, "reaction_energy_with_the_by_product_in_the_gas_eV": {"r²SCAN+rVV10": -0.49, "rev-vdW-DF2": -0.43, "optB88-vdW": -0.59, "HSE06-D3(BJ)": -0.77, "spread": "0.34 eV (69%)"}, "desorption_barrier_of_the_by_product_eV": {"r²SCAN+rVV10": 0.51, "rev-vdW-DF2": 0.43, "optB88-vdW": 0.52, "HSE06-D3(BJ)": 0.52, "spread": "0.09 eV (18%)"}, "vibrations": "calculated and from the clean face and estimated", "log10_prefactor_per_second_at_250_C": 13.1, "notes_on_the_results": {"doubts": ["Other bonds changed too, or an inhibitor was pushed up, and the energies include that."]}}, "other_reactions": [{"equation": "O–[C₄H₁₂NSi]* + TiCl₄ → O–TiCl₃* + [C₄H₁₂NSi]Cl*, where the inhibitor's group is in square brackets", "r²SCAN+rVV10": {"reaction_energy_eV": -0.83}, "notes_on_the_results": {"doubts": ["At 250 °C its product mostly falls back."]}}]}}, "comparison": {"about": "These are calculated steps on ideal slabs, and no forecast of whether or where a film grows, even where the methods agree. A rule that we built on such steps called 22 of 50 published cases of selective deposition rightly (44%), where always saying “no selectivity” gets 25. What follows comes from the same states as the rates above. The precursor's uptake is how often an empty site gains it for at least a second. Where the bound molecule stays that long, every collision is assumed to count, less any that a calculated saddle before that state turns back. Otherwise it's the collisions times the chance of its likeliest reaction that leaves its central atom there. It has a range where a product can fall back or carry that atom off, or where the whole molecule, if it ignored its neighbours, would fill most sites but leaves within a second, as the further step that uses that state up takes a second or no time. Where r²SCAN+rVV10 has a by-product leave within that second, its calculated exit is the further step, and gives no range. By our own criterion the inhibitor stays where a lone molecule takes the layer's form within 100 s at 100 Pa, and then can't return to the gas within a second. A form that loses an H to a metal, or an acidic one to a bare metallic nitride's N or a metal's adsorbed O (whose hop to the metal is assumed), stays instead unless it's over 0.2 eV uphill in free energy, with that H adsorbed or gone as H₂ at 0.1 Pa, and always where we lack the H's energy. The layer is then taken to be complete, unless heat removes one of its molecules, or takes one over the top of a scission on a metal (other than a β hydrogen's), within a second, which may only thin it, and the precursor then has no rate. Nor has it where a form that wouldn't last crosses such a top, or loses one of two fragments other than H, sooner than it returns to the gas. Otherwise, where no form stays the surface is taken to be clean, though a few molecules may still break there, and where only another form does, whose layer wasn't calculated, the precursor has no rate. A layer is full by our own cut-off on what a further molecule gains, and a missing molecule's site is as it was before the inhibitor came. Further bonds, cross-links and reactions of a molecule's leftover ligands are left out, and only a few sorts of loss were searched. A form that has given off a by-product is assumed not to return, though on a hydroxylated oxide it might, by taking a neighbouring OH's proton.", "the_inhibitor's_fate": {"TiN(100)": {"note": "These leave out a possible way of decomposing, which wasn't searched.", "r²SCAN+rVV10": ["stays", "stays", "doesn't stay"], "rev-vdW-DF2": ["reacts too slowly to stay", "doesn't stay", "doesn't stay"], "optB88-vdW": ["stays", "stays", "doesn't stay"]}, "TiO₂": {"r²SCAN+rVV10": ["thins or decomposes", "thins or decomposes", "thins or decomposes"], "rev-vdW-DF2": ["thins or decomposes", "thins or decomposes", "thins or decomposes"], "optB88-vdW": ["thins or decomposes", "thins or decomposes", "thins or decomposes"], "HSE06-D3(BJ)": ["thins or decomposes", "thins or decomposes", "thins or decomposes"]}}, "log10_of_the_precursor's_uptake_on_TiN(100)_over_that_on_TiO₂": {"without the inhibitor": {"r²SCAN+rVV10": [0.0, 0.0, 0.0], "rev-vdW-DF2": [0.0, 0.0, 0.0], "optB88-vdW": [0.0, 0.0, 0.0], "spread": [0.0, 0.0, 0.0]}}, "at_250_C": {"the inhibitor": "By r²SCAN+rVV10, on TiN(100) the inhibitor stays, and on TiO₂ it thins or decomposes. On TiN(100) the layer may decompose far sooner than calculated, by a scission that wasn't searched. On TiN(100) each of its molecules keeps a reactive group on its Si, whose further reactions are left out. On TiO₂ heat removes a better-held molecule of the layer in very roughly 10^-4 s (C₄H₁₂NOSi* + H* → C₄H₁₃NOSi, +1.6 eV). What that leaves can differ from the calculated gap. On TiO₂ H₂O removes a better-held molecule of the layer in very roughly 10^2 s (C₄H₁₂NOSi* + H₂O → C₄H₁₃NOSi + OH*, +1.1 eV), which may only thin it, as it's crowded. What that leaves can differ from the calculated gap. By rev-vdW-DF2, on TiN(100) it doesn't stay.", "without the inhibitor": "By r²SCAN+rVV10, on TiN(100) the precursor binds by 4.4 eV and stays, and is assumed to be taken up at every collision, which is an upper limit, as any barrier on its way in is left out. On TiO₂ the precursor is taken up by reacting (O–H* + TiCl₄ → O–TiCl₃* + HCl), at about 10^4 s⁻¹. On TiO₂ part of that reaction's way has no calculated top, so the rate may be too high. Its calculated uptake is within tenfold on the two by all 3 methods. It's over 1 s⁻¹ on both by all 3 methods."}}}